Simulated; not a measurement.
{"material": "amorphous Ga₀.₇Ta₀.₃O₁.₈ on InP", "family": "amorphous insulators on silicon, germanium and other cubic channels", "design": {"channel": "InP", "host": "Ga", "guest": "Ta", "share": 0.3, "nitrogen": 0}, "what": "one periodic stack of amorphous Ga₀.₇Ta₀.₃O₁.₈ and InP(001), with two interfaces", "formula": "Ga39In48Ta17O113P40", "method": "A stack is periodic, with two abrupt interfaces on InP(001), and has no native oxide, interlayer, hydrogen or fixed charge. Both of the channel's faces end in In. The insulator has just enough extra anions to take the electrons of the faces' cut bonds. The insulator was melted and quenched between the faces by the learned potential PET-MAD, with every mass set to 25 u, under restraints that keep the channel whole, its back bonds free of anions, the anions apart and the film unpolarised. Then r²SCAN relaxed it for up to about eight steps at one k-point, with the channel's inner planes held, and lined up the two sides by the potentials at their atoms. The insulator's edges are medians over 6 cells of the glass alone, which PET-MAD quenched and r²SCAN relaxed. They are from PBE0 with 1/ε∞ of exact exchange, in one snapshot of PET-MAD's zero-point and 300 K vibrations. The channel's edges are HSE06's at r²SCAN's lattice, with the valence edge raised as spin–orbit coupling raises r²SCAN's. The code is our DFT code, but for the channel's lattice and spin–orbit shift and the glass's ε∞, which are VASP's.", "check_against_measurements": {"summary": "This method failed its check, against internal photoemission from one group on 12 channels and photoemission from seven groups on silicon. Between channels, a change in the insulator's conduction edge over the channel's valence edge was 0.68 eV off (root mean square), where 0.5 was allowed and predicting no change gives 0.70. A change of insulator was 0.69 eV off for electrons, against 0.64, and 0.87 for holes, against 0.92. Without silica, both were about twice as far off as predicting no change. Against internal photoemission, the conduction edges of insulators other than silica lay 0.5 eV too low on silicon, on average, and 0.5 eV too high on germanium. Barriers for holes were 0.7 eV too high on average, and Al₂O₃'s and HfO₂'s on silicon 0.9 to 2.3 eV too high. Nine of the alloy channels weren't compared, SiGe among them. The channel's gap, which the barrier for electrons subtracts, is unchecked, as are the density, the permittivity and the bonds.", "properties": {}}, "caveats": ["The potential feels no long-range field, and it sets where the ions near the interface end up, and so the interface's dipole. Melting eight pairs again in r²SCAN moved their mean barriers by up to 0.7 eV, and the standard errors leave that out.", "A stack has a gap if r²SCAN gives it over 0.3 eV at its one k-point. The others are averaged in, and the mean is unsound if they are the majority.", "By our own rule, a cell is partly crystallised if its cations' strongest Bragg peak is over half a perfect crystal's. Glassy ones have 0.15 to 0.4 of it, and some lie between.", "The hybrid's gaps of these glasses can miss those of real films by about 2 eV either way. Silica's is 9.9 eV against a measured 8.9 (Afanas'ev and Stesmans, 2000)."], "this_stack": {"electron_barrier_ev": 1.868, "hole_barrier_ev": 2.456, "r2scan_gap_at_one_k_point_ev": 1.762}, "mean_of_all_stacks": {"electron_barrier_ev": 1.548, "hole_barrier_ev": 2.777, "percent_with_a_gap": 100.0}, "partly_crystallised": false, "strongest_bragg_peak_of_the_cations": 0.271, "mean_atom_of_the_channel_faces": {"bonds_to_insulator_anions": 2.375, "bonds_to_insulator_cations": 0.438, "bonds_along_the_face": 0.0, "share_with_under_four_bonds": 0.062}, "largest_force_left_ev_angstrom": 0.078, "quench_ps": 14.4, "structure_from_learned_potential": {"lattice_angstrom": [[11.81, 0.0, 0.0], [0.0, 11.81, 0.0], [0.0, 0.0, 34.443]], "sites_fractional": [["In", 0.0036, 0.0196, 0.4226], ["In", 0.2493, 0.2347, 0.4371], ["In", 0.0162, 0.5007, 0.4231], ["In", 0.2495, 0.7433, 0.4265], ["In", 0.4859, 0.9594, 0.4349], ["In", 0.7753, 0.2831, 0.4227], ["In", 0.5296, 0.5317, 0.4301], ["In", 0.7563, 0.7568, 0.4228], ["P", 0.1439, 0.3671, 0.3868], ["P", 0.3837, 0.1174, 0.3934], ["P", 0.1278, 0.8807, 0.386], ["P", 0.3839, 0.6259, 0.3859], ["P", 0.6288, 0.3888, 0.3847], ["P", 0.8791, 0.137, 0.3802], ["P", 0.6267, 0.8818, 0.3838], ["P", 0.8796, 0.6258, 0.3839], ["In", 0.0109, 0.2573, 0.3414], ["In", 0.2554, 0.0059, 0.3445], ["In", 0.0042, 0.7553, 0.343], ["In", 0.2561, 0.5013, 0.3433], ["In", 0.501, 0.2498, 0.3459], ["In", 0.7531, 0.0058, 0.3417], ["In", 0.5039, 0.7529, 0.3421], ["In", 0.7535, 0.5053, 0.341], ["P", 0.125, 0.125, 0.3], ["P", 0.375, 0.375, 0.3], ["P", 0.125, 0.625, 0.3], ["P", 0.375, 0.875, 0.3], ["P", 0.625, 0.125, 0.3], ["P", 0.875, 0.375, 0.3], ["P", 0.625, 0.625, 0.3], ["P", 0.875, 0.875, 0.3], ["In", 0.0, 0.0, 0.2572], ["In", 0.25, 0.25, 0.2572], ["In", 0.0, 0.5, 0.2572], ["In", 0.25, 0.75, 0.2572], ["In", 0.5, 0.0, 0.2572], ["In", 0.75, 0.25, 0.2572], ["In", 0.5, 0.5, 0.2572], ["In", 0.75, 0.75, 0.2572], ["P", 0.125, 0.375, 0.2143], ["P", 0.375, 0.125, 0.2143], ["P", 0.125, 0.875, 0.2143], ["P", 0.375, 0.625, 0.2143], ["P", 0.625, 0.375, 0.2143], ["P", 0.875, 0.125, 0.2143], ["P", 0.625, 0.875, 0.2143], ["P", 0.875, 0.625, 0.2143], ["In", 0.0, 0.25, 0.1714], ["In", 0.25, 0.0, 0.1714], ["In", 0.0, 0.75, 0.1714], ["In", 0.25, 0.5, 0.1714], ["In", 0.5, 0.25, 0.1714], ["In", 0.75, 0.0, 0.1714], ["In", 0.5, 0.75, 0.1714], ["In", 0.75, 0.5, 0.1714], ["P", 0.125, 0.125, 0.1286], ["P", 0.375, 0.375, 0.1286], ["P", 0.125, 0.625, 0.1286], ["P", 0.375, 0.875, 0.1286], ["P", 0.625, 0.125, 0.1286], ["P", 0.875, 0.375, 0.1286], ["P", 0.625, 0.625, 0.1286], ["P", 0.875, 0.875, 0.1286], ["In", 0.0133, 0.984, 0.0856], ["In", 0.2577, 0.2428, 0.0865], ["In", 0.0111, 0.4925, 0.0883], ["In", 0.2535, 0.7459, 0.0834], ["In", 0.5121, 0.9915, 0.0844], ["In", 0.7501, 0.2466, 0.0877], ["In", 0.4999, 0.503, 0.085], ["In", 0.751, 0.7496, 0.0855], ["P", 0.1376, 0.3726, 0.0447], ["P", 0.3807, 0.114, 0.0422], ["P", 0.1285, 0.8607, 0.0389], ["P", 0.3824, 0.6236, 0.0368], ["P", 0.6377, 0.3801, 0.0447], ["P", 0.8746, 0.1115, 0.0504], ["P", 0.6466, 0.8811, 0.0376], ["P", 0.8946, 0.6288, 0.0502], ["In", 0.0128, 0.2271, 0.0126], ["In", 0.252, 0.9951, 0.9974], ["In", 0.9879, 0.7373, 0.9907], ["In", 0.241, 0.5008, 0.9974], ["In", 0.4861, 0.2731, 0.0111], ["In", 0.8065, 0.0, 0.9916], ["In", 0.5019, 0.772, 0.9982], ["In", 0.8065, 0.4826, 0.0075], ["O", 0.9121, 0.8633, 0.6421], ["Ga", 0.6909, 0.9621, 0.7483], ["Ga", 0.8796, 0.5925, 0.7918], ["O", 0.7418, 0.1604, 0.4601], ["O", 0.4137, 0.9091, 0.8848], ["Ta", 0.8674, 0.3362, 0.8506], ["Ga", 0.2065, 0.0416, 0.6309], ["Ga", 0.6292, 0.3883, 0.9184], ["O", 0.9079, 0.3522, 0.9869], ["O", 0.8189, 0.1568, 0.8747], ["O", 0.1167, 0.6227, 0.9717], ["Ta", 0.1584, 0.6168, 0.9148], ["O", 0.9491, 0.9078, 0.9688], ["Ta", 0.9393, 0.6948, 0.6334], ["Ta", 0.633, 0.2537, 0.7767], ["O", 0.9828, 0.2341, 0.8316], ["Ga", 0.9206, 0.1841, 0.7845], ["O", 0.7071, 0.3826, 0.867], ["Ga", 0.8338, 0.9223, 0.5141], ["O", 0.6801, 0.5292, 0.6778], ["O", 0.437, 0.4571, 0.7209], ["Ga", 0.7834, 0.1944, 0.5087], ["Ta", 0.7237, 0.6278, 0.9324], ["O", 0.5273, 0.4265, 0.4766], ["Ga", 0.51, 0.7905, 0.7154], ["O", 0.2398, 0.2668, 0.7266], ["O", 0.8454, 0.6308, 0.9688], ["O", 0.1788, 0.5806, 0.7993], ["Ga", 0.2104, 0.1016, 0.8903], ["O", 0.523, 0.8368, 0.8116], ["Ta", 0.114, 0.8593, 0.5532], ["Ga", 0.5947, 0.0315, 0.518], ["Ga", 0.6965, 0.5734, 0.625], ["Ga", 0.1384, 0.6142, 0.4905], ["O", 0.6068, 0.7492, 0.9462], ["Ga", 0.9118, 0.8796, 0.8042], ["O", 0.2424, 0.4761, 0.9372], ["O", 0.1243, 0.4905, 0.5945], ["O", 0.9473, 0.2248, 0.5135], ["Ga", 0.3673, 0.3328, 0.7462], ["O", 0.6985, 0.3185, 0.5223], ["O", 0.5934, 0.5431, 0.9033], ["Ga", 0.6779, 0.8679, 0.9181], ["O", 0.499, 0.3032, 0.9115], ["O", 0.2073, 0.025, 0.8392], ["O", 0.5381, 0.9381, 0.7331], ["O", 0.6933, 0.0044, 0.9417], ["O", 0.7072, 0.2563, 0.9379], ["O", 0.2899, 0.8531, 0.5491], ["O", 0.6944, 0.5933, 0.5266], ["O", 0.2847, 0.5206, 0.6661], ["Ga", 0.4837, 0.2274, 0.8626], ["O", 0.1264, 0.9974, 0.5266], ["Ta", 0.6466, 0.729, 0.5067], ["Ga", 0.4399, 0.6832, 0.6251], ["Ta", 0.0232, 0.2191, 0.6268], ["O", 0.7492, 0.0529, 0.5308], ["Ga", 0.453, 0.0578, 0.7582], ["Ga", 0.3188, 0.8657, 0.9242], ["O", 0.3464, 0.9951, 0.6252], ["O", 0.2237, 0.9873, 0.9315], ["Ga", 0.7023, 0.1267, 0.9073], ["O", 0.4701, 0.3585, 0.5597], ["O", 0.7893, 0.8016, 0.4808], ["O", 0.6587, 0.8813, 0.8647], ["Ta", 0.7664, 0.851, 0.67], ["O", 0.6606, 0.7616, 0.7031], ["O", 0.4319, 0.7076, 0.678], ["Ga", 0.8649, 0.2788, 0.9424], ["O", 0.0355, 0.7337, 0.5925], ["O", 0.0276, 0.6973, 0.9022], ["Ta", 0.1892, 0.5866, 0.6316], ["Ga", 0.6282, 0.8811, 0.5885], ["O", 0.936, 0.9952, 0.4787], ["O", 0.3165, 0.9883, 0.756], ["O", 0.0551, 0.2853, 0.6744], ["Ga", 0.5729, 0.4163, 0.6929], ["O", 0.7563, 0.8668, 0.7841], ["O", 0.9012, 0.1321, 0.9576], ["O", 0.4537, 0.0578, 0.8131], ["O", 0.4956, 0.8089, 0.6025], ["O", 0.261, 0.8023, 0.7955], ["O", 0.4698, 0.2117, 0.7495], ["O", 0.7101, 0.8324, 0.5467], ["O", 0.1564, 0.1708, 0.6045], ["Ta", 0.1948, 0.9673, 0.7898], ["Ga", 0.3585, 0.7799, 0.5055], ["O", 0.3724, 0.3477, 0.9754], ["Ta", 0.3223, 0.3302, 0.9208], ["O", 0.5256, 0.161, 0.5019], ["O", 0.5441, 0.2938, 0.8198], ["O", 0.7837, 0.2676, 0.799], ["Ga", 0.3958, 0.9204, 0.584], ["O", 0.1133, 0.9359, 0.6054], ["Ga", 0.965, 0.3781, 0.4984], ["O", 0.6237, 0.669, 0.4527], ["O", 0.1367, 0.0732, 0.6779], ["O", 0.1959, 0.2409, 0.9236], ["O", 0.9417, 0.9096, 0.5552], ["Ga", 0.028, 0.0353, 0.9471], ["O", 0.2883, 0.6549, 0.4844], ["O", 0.0965, 0.7408, 0.5185], ["Ga", 0.9745, 0.4655, 0.5842], ["O", 0.3462, 0.4067, 0.8724], ["O", 0.7635, 0.5696, 0.7594], ["O", 0.4964, 0.7325, 0.5222], ["O", 0.6444, 0.3485, 0.7346], ["O", 0.9527, 0.3187, 0.5946], ["O", 0.0617, 0.8557, 0.7832], ["O", 0.6524, 0.0977, 0.7691], ["O", 0.9006, 0.4678, 0.5369], ["Ga", 0.36, 0.5954, 0.71], ["O", 0.1163, 0.0803, 0.7622], ["O", 0.8881, 0.5503, 0.6172], ["O", 0.7554, 0.7176, 0.624], ["O", 0.3473, 0.183, 0.882], ["O", 0.1679, 0.5321, 0.8693], ["Ga", 0.9386, 0.0656, 0.8582], ["O", 0.8975, 0.4703, 0.8248], ["O", 0.3523, 0.8614, 0.4587], ["O", 0.9267, 0.9026, 0.8588], ["O", 0.6966, 0.4435, 0.5938], ["O", 0.3211, 0.3972, 0.7918], ["O", 0.1108, 0.1366, 0.4546], ["O", 0.9099, 0.0407, 0.8041], ["Ta", 0.1118, 0.1839, 0.7168], ["Ga", 0.675, 0.5345, 0.8566], ["Ta", 0.1394, 0.6988, 0.7687], ["O", 0.5829, 0.9185, 0.4823], ["O", 0.803, 0.7818, 0.9181], ["O", 0.5314, 0.3413, 0.65], ["O", 0.8642, 0.7107, 0.6877], ["Ga", 0.9036, 0.7537, 0.8779], ["Ga", 0.7416, 0.4523, 0.5427], ["O", 0.1, 0.6501, 0.4395], ["Ta", 0.4761, 0.31, 0.508], ["O", 0.6326, 0.6334, 0.8216], ["O", 0.3798, 0.8754, 0.9734], ["Ga", 0.407, 0.7367, 0.7981], ["O", 0.6859, 0.9343, 0.6336], ["O", 0.2705, 0.7246, 0.9121], ["O", 0.5347, 0.5684, 0.6136], ["O", 0.3913, 0.6176, 0.8312], ["O", 0.5792, 0.0986, 0.8751], ["O", 0.3317, 0.2913, 0.4866], ["Ga", 0.6838, 0.7746, 0.8199], ["O", 0.7893, 0.9605, 0.7081], ["O", 0.2252, 0.667, 0.7256], ["O", 0.9197, 0.0992, 0.6249], ["O", 0.0693, 0.6438, 0.6622], ["O", 0.0887, 0.4662, 0.4862], ["Ta", 0.2904, 0.4994, 0.8315], ["O", 0.6988, 0.4783, 0.9587], ["O", 0.1122, 0.1023, 0.9866], ["O", 0.9933, 0.646, 0.7611], ["O", 0.5288, 0.9874, 0.5641], ["Ta", 0.5141, 0.9612, 0.8494], ["Ga", 0.9552, 0.9647, 0.6052], ["Ga", 0.5405, 0.4082, 0.6038], ["O", 0.0504, 0.0766, 0.8958], ["O", 0.9209, 0.3557, 0.901], ["Ga", 0.7539, 0.6239, 0.7124], ["O", 0.4483, 0.6898, 0.7499], ["O", 0.8615, 0.7249, 0.8248], ["O", 0.9681, 0.2265, 0.7383], ["Ga", 0.0384, 0.0987, 0.5006], ["O", 0.8931, 0.3925, 0.4508], ["O", 0.8, 0.5971, 0.8858], ["O", 0.2915, 0.684, 0.608]]}, "structure_after_r2scan": {"lattice_angstrom": [[11.81, 0.0, 0.0], [0.0, 11.81, 0.0], [0.0, 0.0, 34.443]], "sites_fractional": [["In", 0.997, 0.0147, 0.4227], ["In", 0.2372, 0.2315, 0.4355], ["In", 0.0063, 0.5032, 0.4246], ["In", 0.241, 0.7415, 0.4278], ["In", 0.4768, 0.962, 0.4363], ["In", 0.7691, 0.2788, 0.4205], ["In", 0.5224, 0.5265, 0.4305], ["In", 0.7464, 0.7559, 0.4234], ["P", 0.1363, 0.3706, 0.3878], ["P", 0.3772, 0.1171, 0.3931], ["P", 0.1234, 0.8793, 0.386], ["P", 0.3777, 0.6255, 0.387], ["P", 0.6225, 0.3881, 0.3841], ["P", 0.8758, 0.1343, 0.3798], ["P", 0.6202, 0.8846, 0.3848], ["P", 0.8724, 0.6268, 0.3843], ["In", 0.0091, 0.2564, 0.3417], ["In", 0.2527, 0.0036, 0.3443], ["In", 0.0007, 0.7524, 0.3431], ["In", 0.2536, 0.5, 0.3436], ["In", 0.4976, 0.2473, 0.3457], ["In", 0.7495, 0.0023, 0.3416], ["In", 0.5017, 0.7509, 0.3429], ["In", 0.7508, 0.5032, 0.341], ["P", 0.125, 0.125, 0.3], ["P", 0.375, 0.375, 0.3], ["P", 0.125, 0.625, 0.3], ["P", 0.375, 0.875, 0.3], ["P", 0.625, 0.125, 0.3], ["P", 0.875, 0.375, 0.3], ["P", 0.625, 0.625, 0.3], ["P", 0.875, 0.875, 0.3], ["In", 0.0, 0.0, 0.2572], ["In", 0.25, 0.25, 0.2572], ["In", 0.0, 0.5, 0.2572], ["In", 0.25, 0.75, 0.2572], ["In", 0.5, 0.0, 0.2572], ["In", 0.75, 0.25, 0.2572], ["In", 0.5, 0.5, 0.2572], ["In", 0.75, 0.75, 0.2572], ["P", 0.125, 0.375, 0.2143], ["P", 0.375, 0.125, 0.2143], ["P", 0.125, 0.875, 0.2143], ["P", 0.375, 0.625, 0.2143], ["P", 0.625, 0.375, 0.2143], ["P", 0.875, 0.125, 0.2143], ["P", 0.625, 0.875, 0.2143], ["P", 0.875, 0.625, 0.2143], ["In", 0.0, 0.25, 0.1714], ["In", 0.25, 0.0, 0.1714], ["In", 0.0, 0.75, 0.1714], ["In", 0.25, 0.5, 0.1714], ["In", 0.5, 0.25, 0.1714], ["In", 0.75, 0.0, 0.1714], ["In", 0.5, 0.75, 0.1714], ["In", 0.75, 0.5, 0.1714], ["P", 0.125, 0.125, 0.1286], ["P", 0.375, 0.375, 0.1286], ["P", 0.125, 0.625, 0.1286], ["P", 0.375, 0.875, 0.1286], ["P", 0.625, 0.125, 0.1286], ["P", 0.875, 0.375, 0.1286], ["P", 0.625, 0.625, 0.1286], ["P", 0.875, 0.875, 0.1286], ["In", 0.0064, 0.9899, 0.0853], ["In", 0.2536, 0.2464, 0.0862], ["In", 0.0055, 0.4975, 0.0883], ["In", 0.2471, 0.7505, 0.0833], ["In", 0.5066, 0.9967, 0.0843], ["In", 0.7445, 0.251, 0.0875], ["In", 0.4959, 0.5058, 0.0848], ["In", 0.7451, 0.7542, 0.0853], ["P", 0.1286, 0.3749, 0.0448], ["P", 0.3714, 0.1156, 0.0409], ["P", 0.1143, 0.86, 0.0391], ["P", 0.3719, 0.6259, 0.0365], ["P", 0.6265, 0.3791, 0.0436], ["P", 0.8643, 0.114, 0.0498], ["P", 0.6348, 0.8833, 0.0365], ["P", 0.8835, 0.6286, 0.0497], ["In", 0.9985, 0.2356, 0.0121], ["In", 0.2303, 0.0009, 0.9991], ["In", 0.9637, 0.74, 0.9904], ["In", 0.2275, 0.5051, 0.9974], ["In", 0.4726, 0.2762, 0.0084], ["In", 0.7874, 0.0034, 0.9911], ["In", 0.4777, 0.7824, 0.9985], ["In", 0.7901, 0.4849, 0.0063], ["O", 0.8724, 0.8495, 0.6417], ["Ga", 0.6468, 0.9619, 0.7474], ["Ga", 0.8347, 0.5975, 0.7907], ["O", 0.7216, 0.1631, 0.4589], ["O", 0.3729, 0.916, 0.8841], ["Ta", 0.8299, 0.3387, 0.8495], ["Ga", 0.1732, 0.0539, 0.6288], ["Ga", 0.6008, 0.3912, 0.9196], ["O", 0.89, 0.3536, 0.9846], ["O", 0.7847, 0.1596, 0.8737], ["O", 0.0907, 0.622, 0.9724], ["Ta", 0.1257, 0.6198, 0.916], ["O", 0.9299, 0.9094, 0.969], ["Ta", 0.9058, 0.6806, 0.6397], ["Ta", 0.5901, 0.257, 0.7753], ["O", 0.9448, 0.2431, 0.8284], ["Ga", 0.8766, 0.1847, 0.7837], ["O", 0.6701, 0.3844, 0.8673], ["Ga", 0.8203, 0.9185, 0.5139], ["O", 0.6221, 0.5328, 0.677], ["O", 0.3831, 0.4583, 0.7183], ["Ga", 0.7591, 0.1925, 0.508], ["Ta", 0.6922, 0.6326, 0.9333], ["O", 0.5157, 0.4176, 0.476], ["Ga", 0.4607, 0.7941, 0.714], ["O", 0.1906, 0.2709, 0.7274], ["O", 0.815, 0.6349, 0.9692], ["O", 0.1329, 0.5831, 0.8009], ["Ga", 0.1772, 0.1072, 0.8894], ["O", 0.4823, 0.8363, 0.8122], ["Ta", 0.1021, 0.8749, 0.5527], ["Ga", 0.5802, 0.0206, 0.5201], ["Ga", 0.6345, 0.5779, 0.6238], ["Ga", 0.1168, 0.6249, 0.4925], ["O", 0.5763, 0.7536, 0.9464], ["Ga", 0.8701, 0.8825, 0.8049], ["O", 0.2194, 0.4811, 0.9373], ["O", 0.0779, 0.4819, 0.5926], ["O", 0.9226, 0.2293, 0.513], ["Ga", 0.3197, 0.3354, 0.7463], ["O", 0.6634, 0.3083, 0.5241], ["O", 0.5632, 0.5465, 0.9051], ["Ga", 0.6473, 0.8727, 0.9184], ["O", 0.4695, 0.3063, 0.9118], ["O", 0.1697, 0.0325, 0.8375], ["O", 0.4935, 0.9405, 0.7325], ["O", 0.6655, 0.0085, 0.942], ["O", 0.6795, 0.2581, 0.9385], ["O", 0.2728, 0.869, 0.548], ["O", 0.6648, 0.5901, 0.5259], ["O", 0.2399, 0.5398, 0.6604], ["Ga", 0.452, 0.2293, 0.8633], ["O", 0.1073, 0.0128, 0.5279], ["Ta", 0.6272, 0.7302, 0.5062], ["Ga", 0.3861, 0.6836, 0.6231], ["Ta", 0.9761, 0.2147, 0.6264], ["O", 0.7351, 0.0491, 0.5295], ["Ga", 0.4117, 0.0609, 0.7579], ["Ga", 0.2838, 0.8699, 0.9246], ["O", 0.3159, 0.0194, 0.6216], ["O", 0.1852, 0.9894, 0.9308], ["Ga", 0.67, 0.1298, 0.9075], ["O", 0.4397, 0.3466, 0.5576], ["O", 0.7776, 0.7972, 0.4817], ["O", 0.6208, 0.8815, 0.8652], ["Ta", 0.7224, 0.851, 0.6691], ["O", 0.6126, 0.7662, 0.7031], ["O", 0.3811, 0.7144, 0.6763], ["Ga", 0.8396, 0.277, 0.9416], ["O", 0.0211, 0.7154, 0.6027], ["O", 0.9946, 0.7009, 0.9033], ["Ta", 0.1375, 0.5951, 0.6247], ["Ga", 0.6024, 0.852, 0.5912], ["O", 0.9228, 0.9946, 0.4786], ["O", 0.2753, 0.991, 0.756], ["O", 0.0083, 0.2835, 0.6733], ["Ga", 0.5202, 0.4154, 0.692], ["O", 0.7127, 0.8733, 0.7852], ["O", 0.8767, 0.1303, 0.9558], ["O", 0.4214, 0.0584, 0.8123], ["O", 0.4551, 0.8104, 0.6053], ["O", 0.2192, 0.8041, 0.795], ["O", 0.4237, 0.2155, 0.7493], ["O", 0.6909, 0.8276, 0.5472], ["O", 0.1095, 0.1762, 0.6018], ["Ta", 0.1531, 0.9689, 0.7894], ["Ga", 0.343, 0.7867, 0.5066], ["O", 0.3494, 0.3506, 0.9756], ["Ta", 0.2936, 0.3341, 0.9211], ["O", 0.5062, 0.1444, 0.5006], ["O", 0.5055, 0.294, 0.8194], ["O", 0.7408, 0.2684, 0.798], ["Ga", 0.377, 0.9338, 0.5851], ["O", 0.0873, 0.9331, 0.6066], ["Ga", 0.9383, 0.3846, 0.4988], ["O", 0.6112, 0.6692, 0.4519], ["O", 0.1005, 0.0781, 0.6758], ["O", 0.1663, 0.2458, 0.9242], ["O", 0.9251, 0.9029, 0.5557], ["Ga", 0.0093, 0.0361, 0.9467], ["O", 0.2677, 0.663, 0.487], ["O", 0.0757, 0.7503, 0.5215], ["Ga", 0.9254, 0.4608, 0.5855], ["O", 0.3122, 0.4073, 0.8717], ["O", 0.7148, 0.5776, 0.7599], ["O", 0.4777, 0.7336, 0.5232], ["O", 0.5956, 0.3567, 0.7345], ["O", 0.8944, 0.3159, 0.5977], ["O", 0.0191, 0.8568, 0.7837], ["O", 0.6114, 0.1028, 0.7649], ["O", 0.8595, 0.461, 0.5371], ["Ga", 0.3094, 0.5987, 0.7067], ["O", 0.0723, 0.0768, 0.76], ["O", 0.8373, 0.5589, 0.6143], ["O", 0.6769, 0.7266, 0.6228], ["O", 0.3162, 0.1837, 0.8829], ["O", 0.1306, 0.5309, 0.8711], ["Ga", 0.9039, 0.0655, 0.8589], ["O", 0.8512, 0.475, 0.8234], ["O", 0.3409, 0.8646, 0.4592], ["O", 0.8913, 0.9039, 0.8595], ["O", 0.648, 0.4474, 0.5934], ["O", 0.2758, 0.3999, 0.7918], ["O", 0.0954, 0.1386, 0.4542], ["O", 0.8725, 0.0431, 0.8051], ["Ta", 0.067, 0.1837, 0.7158], ["Ga", 0.6419, 0.5372, 0.8577], ["Ta", 0.0952, 0.6996, 0.7692], ["O", 0.5724, 0.9095, 0.483], ["O", 0.7723, 0.787, 0.9191], ["O", 0.4843, 0.3371, 0.6494], ["O", 0.8089, 0.7007, 0.686], ["Ga", 0.8689, 0.7535, 0.8782], ["Ga", 0.7002, 0.4479, 0.5428], ["O", 0.0863, 0.6558, 0.4406], ["Ta", 0.4653, 0.2982, 0.5068], ["O", 0.5936, 0.6346, 0.8231], ["O", 0.3538, 0.8828, 0.9722], ["Ga", 0.3655, 0.7384, 0.7972], ["O", 0.6518, 0.9396, 0.633], ["O", 0.2371, 0.7283, 0.9126], ["O", 0.476, 0.5629, 0.6124], ["O", 0.3486, 0.6196, 0.8304], ["O", 0.5463, 0.0998, 0.8755], ["O", 0.3224, 0.2838, 0.4843], ["Ga", 0.6426, 0.7762, 0.8203], ["O", 0.7477, 0.9569, 0.7079], ["O", 0.1788, 0.6682, 0.7258], ["O", 0.885, 0.0854, 0.6255], ["O", 0.0216, 0.6107, 0.6664], ["O", 0.0599, 0.4787, 0.4892], ["Ta", 0.2487, 0.5011, 0.832], ["O", 0.6744, 0.4806, 0.9589], ["O", 0.0902, 0.1049, 0.9869], ["O", 0.9491, 0.6486, 0.76], ["O", 0.5149, 0.9763, 0.5653], ["Ta", 0.478, 0.963, 0.8497], ["Ga", 0.9268, 0.9513, 0.6065], ["Ga", 0.4933, 0.4029, 0.603], ["O", 0.0186, 0.0842, 0.8947], ["O", 0.8866, 0.3572, 0.8993], ["Ga", 0.6932, 0.6245, 0.7126], ["O", 0.4038, 0.6916, 0.7486], ["O", 0.8225, 0.7291, 0.8245], ["O", 0.9204, 0.2198, 0.7363], ["Ga", 0.0166, 0.1073, 0.4995], ["O", 0.8794, 0.3928, 0.4495], ["O", 0.767, 0.6046, 0.8857], ["O", 0.2461, 0.6874, 0.6002]]}, "definitions": "The barrier for holes is the channel's valence edge less the insulator's, and that for electrons is the insulator's conduction edge less the channel's. By our own rule, the glass's valence edge passes over one filled level for every 20 anions, which in oxides usually puts it 0.2 to 0.7 eV under the highest, and with nitrogen can put it further. Its conduction edge passes over up to as many empty levels that are spread over fewer than ten atoms.", "run_times": ["r²SCAN and HSE06 on the channel's crystal in our DFT code (8 atoms): 28 s on 16 vCPUs (AMD EPYC).", "melt, quench and vibrations of the glass with PET-MAD, 6 runs (112 atoms): 1,640 to 2,777 s each on 4 vCPUs (AMD EPYC).", "r²SCAN relaxation of the glass in our DFT code, 6 runs (112 atoms): 153 to 510 s each on 16 vCPUs (AMD EPYC, Intel Xeon).", "levels of the glass in our DFT code, once with HSE06 and twice with dielectric-dependent PBE0, 6 runs (112 atoms): 334 to 880 s each on 16 vCPUs (AMD EPYC, Intel Xeon).", "melt and quench of the insulator on the channel with PET-MAD, 10 runs (257 atoms): 969 to 1,777 s each on 16 vCPUs (AMD EPYC, Intel Xeon).", "r²SCAN relaxation of the stack in our DFT code, 10 runs (257 atoms): 211 to 493 s each on 16 vCPUs (AMD EPYC, Intel Xeon)."]}